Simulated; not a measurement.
{"formula": "NaCl", "space_group": "Fm-3m", "property": "sound speeds, the Debye temperature, and rough estimates of the thermal conductivity", "method": {"name": "Christoffel's equation for sound, starting from the crystal as relaxed in vdW-DF-cx", "program": "VASP 6.6.1", "run_in": "vdW-DF-cx", "by_quantity": ["Debye temperature, longitudinal speed of sound, transverse speed of sound: vdW-DF-cx, from the elastic constants"], "in_general": "The elastic constants, from strained cells in the ground state's own method, give the speeds and the Debye temperature. Cahill's model gives the conductivity of a glass, and Slack's formula a rough one for the crystal, with no scattering calculated and the anharmonicity guessed from Poisson's ratio. In our test on 51 measured crystals, with r²SCAN's elastic constants, Slack's was typically off by a factor of 2.6, either way. The ground state's own program gives the stresses. Our own scripts fit the elastic constants to them, and apply the published formulas."}, "structure": {"cell": {"a": 5.656}, "sites": [["Na", "4a", 0, 0, 0], ["Cl", "4b", 0.5, 0.5, 0.5]], "relaxed_in": "vdW-DF-cx", "starting_structure": "a measured one from the Crystallography Open Database"}, "values": {"longitudinal_sound_speed_of_a_polycrystal_in_km/s": 4.58, "shear_sound_speed_of_a_polycrystal_in_km/s": 2.69, "Debye_mean_of_the_sound_speeds_in_km/s": 2.95, "highest_sound_speed_in_any_direction_in_km/s": 5.05, "lowest_sound_speed_in_any_direction_in_km/s": 2.36, "acoustic_impedance_of_a_polycrystal_in_MRayl": 9.8, "Debye_temperature_from_the_elastic_constants_in_K": 311, "least_lattice_thermal_conductivity_at_300_K_by_Cahill's_model_in_W/(m_K)": 0.65, "lattice_thermal_conductivity_at_300_K_by_Slack's_formula_in_W/(m_K)": 8.1}, "notes_on_the_results": {"notes": ["Sound, from the elastic constants by VASP's vdW-DF-cx: in a polycrystal 4.58 km/s lengthwise and 2.69 in shear, from a bulk modulus of 24.4 GPa, a shear modulus of 15.5 GPa and a density of 2.15 g/cm³. Its acoustic impedance is 9.8 MRayl.", "The three waves' speeds in km/s are 5.05, 2.36 and 2.36 along a. Over all directions they range from 2.36 to 5.05.", "Debye temperature: 311 K, from a mean speed of 2.95 km/s, which is over the single crystal's directions and weights the slowest waves most.", "Cahill's model gives 0.65 W/(m K) at 300 K for the conductivity that its lattice would have as a glass, which is roughly the least that it could have.", "Slack's formula gives 8.1 W/(m K) at 300 K, for 2 atoms in the primitive cell and a Grüneisen parameter of 1.44, which is only guessed from Poisson's ratio, 0.24. No scattering of phonons was calculated."]}, "run_times": {"this_calculation": ["The learned potential PET-OMat, finite-difference Hessian to precondition DFT's relaxation, 2 runs (2 atoms): 1 s each on 4 vCPUs (AMD EPYC).", "VASP, vdW-DF-cx relaxation in a fixed cell for the elastic constants, 2 runs (2 atoms, 432 k-points, 1 step): 15 to 25 s each on 16 vCPUs (AMD EPYC).", "Together these used 11 vCPU-minutes."]}}